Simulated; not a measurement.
{"formula": "Ba3MnO5", "space_group": "I4/mcm", "property": "magnetic ground state among collinear orders", "method": {"name": "r²SCAN+U (U = 1.7 eV on Mn)", "program": "dft", "known_error": "On oxides and halides with a U in our tests, it told rightly whether a magnet has a net moment or is an antiferromagnet in 158 of 184, missed measured ordered moments by 0.3 μB on average, and gave an order to 10 of 11 that really have none. Its competing phases and elements may have used any of our builds. Put on one zero, their energies agreed within 0.13 meV per atom in nine of ten, but about one magnetic run in fifty ended in another state."}, "notes": ["The moments are spins alone, and a site's is that within a sphere whose radius is about 0.4 of its atom's shortest bond.", "In our tests on oxides, the gap in r²SCAN with a U missed measured ones by 0.5 eV on average, and was about as often too wide as too narrow."], "caution": "Some of these results are doubtful; see the notes after them.", "values": {"magnetic_order": "antiferromagnetic", "kind_of_order_is_decided_in_this_method": true, "net_moment_μB_per_formula_unit": 0.0, "site_moments_μB": {"Mn": [2.36, -2.36]}, "list_of_orders": [{"order": "the ground state's order (spins opposed in all of the Mn–Mn pairs at 5.11 Å and all at 5.97 Å)", "energy_meV_per_magnetic_atom": -3.1}, {"order": "spins opposed in half of the Mn–Mn pairs at 5.11 Å and all at 5.97 Å", "energy_meV_per_magnetic_atom": -2.2}, {"order": "spins opposed in none of the Mn–Mn pairs at 5.11 Å and all at 5.97 Å", "energy_meV_per_magnetic_atom": -1.2}, {"order": "spins opposed in half of the Mn–Mn pairs at 5.11 Å and half at 5.97 Å", "energy_meV_per_magnetic_atom": -1.2}, {"order": "parallel spins", "energy_meV_per_magnetic_atom": 0}]}, "structure": {"cell": {"a": 7.225, "c": 11.944}, "sites": [["Ba", "4a", 0, 0, 0.25], ["Ba", "8h", 0.1776, 0.6776, 0], ["Mn", "4b", 0, 0.5, 0.25], ["O", "4c", 0, 0, 0], ["O", "16l", 0.1305, 0.6305, 0.3481]], "relaxed_in": "r²SCAN+U (U = 1.7 eV on Mn)", "starting_structure": "a calculated one from the Materials Project"}, "ground_state": {"method": "r²SCAN+U", "program": "dft", "energy_above_hull_meV_per_atom": 52}, "notes_on_the_results": {"notes": ["By their coarse meshes of k-points, the list's energies can be several meV off.", "Spins are opposed in all of the Mn–Mn pairs at 5.11 Å and in all at 5.97 Å. The spins form alternating (101) layers, 3.1 Å apart.", "This is the lowest state found from eight collinear starts. The list's distances and energies, per Mn, are from rougher runs with fewer k-points, on the structure relaxed from parallel spins. With the full k-points, and relaxed only where that promised a gain, this state lies 3.1 meV per Mn below parallel spins. Relaxing this order promised next to no gain, so its structure is the one to which the parallel start relaxed. The list leaves out further states, from −0.4 up.", "The electrons with a U may settle in several states, and this is the lowest that a search found in this cell."]}}